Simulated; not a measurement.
{"material": "amorphous SiO₂/largely crystalline HfO₂ with an oxide layer of Gd", "family": "dipole layers between amorphous silica and largely crystalline hafnia", "design": {"dopant": "Gd", "codopant": null, "share": 50}, "added_cations_1e14_per_cm2": {"Gd": 7.26}, "method": "Learned potentials made this structure. NEP89 quenched the two films, and PET-MAD relaxed them, and then, with every mass set to 25 u, melted the middle of the stack at 5000 K, held it at 3200 K for 4.5 ps, cooled it to 1400 K in 9 ps and then to 100 K, and relaxed it. r²SCAN in VASP at 420 eV (PAW, Γ point, dipole correction) then relaxed it for up to 12 steps, towards 0.12 eV/Å. Atoms tagged 0 stayed where the potentials put them, and those tagged 2 moved as one body. A threshold shift is the vacuum step of a blank, which is the same stack with a layer of HfO₂, less this stack's. The learned potential is poor for open 4f shells, so it melted Y in place of Gd, and only the DFT relaxation tells the two apart. There Gd is trivalent, with its 4f electrons held in the core, so their levels are left out of the gap. Our DFT code has no PAW file of Eu, Gd or Yb with 4f in the core, so VASP calculated these cells. The undoped ones are our DFT code's.", "check_against_measurements": "This method missed its check: for six elements, differences between mean shifts were 0.32 V off, where 0.25 was allowed and predicting no change gives 0.44. That supports a large change's direction, and not its size. The other quantities are unchecked. Measured with Gd alone, in other stacks: about −0.35 V from a cap of unknown dose, though +0.11 V without the gate's silicon overlayer (Caraveo-Frescas et al., Applied Physics Letters, 2012).", "limits": "There is no silicon channel, gate metal or fixed charge, and the layer was put at the interface by hand. The potentials have no explicit long-range electrostatics. PET-MAD's energies favour large dipoles more than r²SCAN's do, so it probably exaggerates differences between layers. The slab's free faces can set its gap. The melt's height is fixed by an assumed volume for each oxide, which the added thickness mostly repeats.", "note": "This is one small glass. Its step scatters from glass to glass by 0.6 to 1.2 V, depending on the layer, so only the mean of many is a prediction. A state's shares are of its weight inside VASP's PAW spheres, and another division would give other shares.", "zero_of_the_shifts": "The blank only adds HfO₂ to HfO₂, which should shift nothing, yet its vacuum step lies 0.26 ± 0.05 V from that of the stack with no layer, for an unknown cause. So the zero of these shifts is unsure by about that much, and those from the blank were mostly more negative than the measured ones.", "threshold_shift_of_all_cells_V": {"mean": -0.396, "standard_error": 0.07, "cells": 127, "mean_from_the_stack_with_no_layer": -0.132}, "r2SCAN": {"vacuum_step_hafnia_less_silica_eV": -1.733, "slab_gap_eV": 4.016, "highest_filled_state_shares": {"O": 0.95, "Si": 0.01, "Hf": 0.0, "Gd": 0.04}, "lowest_empty_state_shares": {"O": 0.15, "Si": 0.0, "Hf": 0.85, "Gd": 0.0}, "threshold_shift_V": 0.183, "largest_force_left_eV_per_angstrom": 0.498, "dopants": {"Gd": {"effective_coordination_number": 5.37, "oxygen_bond_angstrom": 2.283, "share_of_its_oxygens_on_Si": 0.64, "share_of_its_oxygens_on_Hf": 0.56}}, "Si_O_Si_bridges": 37, "oxygens_on_one_Si": 22, "O_O_bonds": 0}, "structure_from_the_learned_potentials": {"cell_angstrom": [10.5, 10.5, 29.0], "elements": "O O Si O O O O O O O Si O O O Si Si O O Si Si O O Si Si O O Si O Si Si O Si Si Si Si Si O Si Si O Si O Si O O O O O Si O O O O O O Si O O O O O O O Si O O Si O O O O O Hf O O Hf O O O O O Hf Hf Hf O Hf O O O O Hf O O O Hf O O Hf Hf O O O O O O O Hf O O O Hf Hf Hf O O O O O O O O Hf O O O Hf Hf Hf O Hf O Hf O O Hf O O O O Hf Hf Hf O O Gd Gd O O O Gd Gd Gd O O O Gd O O O O O Gd Gd O", "tags": "01011101001011010000100101111100011100000000010100001111011111011111100021121221221111222221221111221121121221112112212122112112122221121122122111111111111111111111", "positions_angstrom": [[8.918, 8.432, 8.199], [6.07, 8.046, 14.812], [9.775, 1.052, 6.965], [0.028, 6.983, 9.68], [0.75, 9.638, 9.532], [6.443, 9.152, 10.063], [4.837, 8.443, 7.797], [4.814, 1.993, 14.138], [6.283, 1.078, 8.413], [0.777, 1.049, 6.378], [9.204, 8.894, 12.611], [5.702, 6.305, 5.368], [5.702, 1.042, 10.927], [5.087, 6.858, 9.846], [7.134, 6.383, 6.241], [3.334, 9.671, 17.043], [3.78, 4.45, 5.113], [2.109, 9.531, 5.253], [1.842, 8.138, 6.094], [5.511, 2.351, 7.767], [7.581, 6.667, 10.732], [2.535, 3.349, 7.067], [4.111, 5.93, 5.764], [8.081, 3.097, 14.799], [6.579, 3.515, 7.544], [4.518, 9.703, 13.412], [0.67, 0.778, 9.57], [3.724, 7.095, 13.861], [3.892, 5.453, 13.58], [10.007, 8.489, 9.544], [4.159, 5.885, 7.388], [8.142, 3.76, 7.266], [2.794, 3.078, 8.636], [0.759, 2.39, 12.117], [2.25, 4.178, 11.343], [5.667, 1.979, 15.514], [8.94, 2.442, 6.666], [2.239, 0.499, 5.951], [9.228, 8.556, 6.608], [8.087, 7.658, 5.839], [5.133, 6.892, 8.231], [8.111, 5.044, 6.241], [3.501, 2.99, 5.802], [4.367, 2.756, 8.836], [4.866, 2.257, 6.293], [0.24, 1.295, 11.073], [2.849, 6.98, 5.445], [8.765, 4.55, 14.648], [3.508, 9.333, 8.126], [3.264, 0.193, 7.232], [6.653, 6.576, 7.783], [2.259, 8.384, 7.663], [3.146, 5.264, 12.067], [2.415, 2.67, 12.094], [2.416, 4.227, 9.735], [4.912, 8.188, 13.581], [0.204, 7.961, 6.151], [0.535, 4.0, 11.584], [7.985, 2.122, 13.492], [4.597, 2.005, 16.723], [9.32, 8.892, 11.003], [8.043, 10.008, 13.012], [8.663, 4.085, 8.777], [5.644, 0.076, 9.673], [4.054, 10.058, 9.486], [9.132, 2.236, 15.736], [6.286, 7.62, 10.704], [1.894, 1.761, 9.13], [0.432, 1.957, 13.63], [9.102, 10.183, 6.356], [2.8, 1.732, 5.02], [9.939, 0.973, 8.585], [10.301, 8.113, 23.553], [4.951, 8.129, 19.971], [6.947, 2.512, 18.332], [6.8, 2.865, 23.556], [1.451, 5.162, 20.276], [1.554, 4.158, 23.927], [3.301, 1.39, 22.166], [3.305, 0.229, 18.404], [10.299, 9.365, 21.97], [3.301, 2.864, 23.554], [6.864, 9.244, 16.302], [10.329, 9.168, 19.769], [8.537, 0.037, 20.308], [8.483, 6.711, 18.305], [8.551, 1.72, 23.98], [3.301, 6.641, 22.168], [6.802, 6.64, 22.167], [8.549, 9.408, 23.928], [8.551, 5.528, 22.455], [8.564, 2.766, 20.223], [10.302, 6.642, 22.164], [1.55, 1.718, 23.978], [1.384, 1.373, 17.964], [6.966, 0.012, 18.219], [8.279, 7.059, 16.197], [10.193, 4.034, 19.849], [3.301, 8.114, 23.555], [5.05, 1.718, 23.979], [1.514, 10.492, 20.329], [10.19, 7.972, 17.982], [10.3, 1.391, 22.167], [4.862, 9.697, 16.61], [8.812, 9.792, 15.799], [5.051, 6.968, 23.98], [5.275, 1.311, 18.534], [6.8, 9.364, 21.971], [10.3, 4.115, 21.973], [9.0, 7.464, 13.37], [8.608, 1.384, 18.762], [9.24, 0.626, 14.336], [6.802, 8.113, 23.555], [10.276, 0.147, 18.325], [1.547, 8.001, 19.922], [5.046, 4.159, 23.928], [8.547, 4.16, 23.93], [1.986, 2.669, 19.349], [6.801, 1.391, 22.168], [4.909, 2.843, 19.728], [8.553, 6.968, 23.98], [5.051, 0.278, 22.455], [8.502, 8.02, 19.904], [1.533, 2.591, 16.398], [3.3, 4.114, 21.97], [3.264, 4.096, 19.856], [6.813, 3.996, 19.809], [1.549, 0.278, 22.452], [10.155, 2.677, 18.243], [5.05, 5.528, 22.455], [5.05, 9.408, 23.928], [8.549, 0.279, 22.455], [6.8, 4.113, 21.972], [5.175, 0.122, 20.264], [6.76, 9.164, 19.846], [1.549, 9.409, 23.926], [0.802, 6.197, 16.051], [8.571, 5.296, 20.275], [3.301, 9.363, 21.97], [10.301, 2.864, 23.556], [3.147, 9.219, 19.931], [1.55, 5.528, 22.455], [1.549, 6.968, 23.98], [6.884, 5.352, 18.304], [6.077, 0.629, 12.896], [7.317, 6.254, 14.199], [6.746, 8.025, 18.014], [10.04, 5.249, 18.189], [10.399, 9.568, 13.557], [10.474, 4.15, 16.262], [2.72, 2.342, 14.595], [5.039, 6.58, 18.481], [5.097, 5.286, 20.322], [3.033, 4.425, 14.494], [5.845, 7.728, 12.288], [9.241, 5.426, 10.239], [6.649, 3.283, 15.534], [5.487, 5.24, 13.629], [3.125, 8.231, 17.827], [2.079, 10.324, 16.29], [6.642, 0.658, 15.395], [1.479, 6.574, 18.167], [10.17, 7.967, 15.509], [3.299, 5.29, 18.259]]}, "structure_after_r2SCAN": {"cell_angstrom": [10.5, 10.5, 29.0], "elements": "O O Si O O O O O O O Si O O O Si Si O O Si Si O O Si Si O O Si O Si Si O Si Si Si Si Si O Si Si O Si O Si O O O O O Si O O O O O O Si O O O O O O O Si O O Si O O O O O Hf O O Hf O O O O O Hf Hf Hf O Hf O O O O Hf O O O Hf O O Hf Hf O O O O O O O Hf O O O Hf Hf Hf O O O O O O O O Hf O O O Hf Hf Hf O Hf O Hf O O Hf O O O O Hf Hf Hf O O Gd Gd O O O Gd Gd Gd O O O Gd O O O O O Gd Gd O", "tags": "01011101001011010000100101111100011100000000010100001111011111011111100021121221221111222221221111221121121221112112212122112112122221121122122111111111111111111111", "positions_angstrom": [[8.918, 8.432, 8.199], [5.588, 8.594, 14.804], [9.775, 1.052, 6.965], [-0.189, 7.081, 9.903], [0.73, 9.663, 9.595], [6.363, 9.183, 10.099], [4.837, 8.443, 7.797], [4.614, 2.818, 13.771], [6.283, 1.078, 8.413], [0.777, 1.049, 6.378], [8.857, 9.415, 12.444], [5.702, 6.305, 5.368], [5.561, 1.185, 10.76], [5.022, 6.876, 9.844], [7.134, 6.383, 6.241], [2.986, 10.522, 16.614], [3.78, 4.45, 5.113], [2.109, 9.531, 5.253], [1.842, 8.138, 6.094], [5.511, 2.351, 7.767], [7.321, 6.718, 11.076], [2.535, 3.349, 7.067], [4.111, 5.93, 5.764], [8.065, 3.744, 14.472], [6.579, 3.515, 7.544], [4.218, 10.18, 13.241], [0.663, 0.811, 9.584], [3.186, 7.652, 13.722], [3.281, 5.98, 13.58], [9.91, 8.594, 9.59], [4.159, 5.885, 7.388], [8.142, 3.76, 7.266], [2.794, 3.078, 8.636], [0.667, 2.629, 11.991], [2.116, 4.443, 11.221], [5.489, 2.896, 15.126], [8.94, 2.442, 6.666], [2.239, 0.499, 5.951], [9.228, 8.556, 6.608], [8.087, 7.658, 5.839], [5.133, 6.892, 8.231], [8.111, 5.044, 6.241], [3.501, 2.99, 5.802], [4.367, 2.756, 8.836], [4.866, 2.257, 6.293], [0.213, 1.432, 11.039], [2.849, 6.98, 5.445], [8.786, 5.163, 14.226], [3.508, 9.333, 8.126], [3.264, 0.193, 7.232], [6.653, 6.576, 7.783], [2.259, 8.384, 7.663], [2.823, 5.643, 11.977], [2.304, 2.963, 12.018], [2.426, 4.314, 9.649], [4.486, 8.64, 13.503], [0.204, 7.961, 6.151], [0.403, 4.201, 11.388], [7.883, 2.751, 13.182], [4.356, 2.938, 16.287], [9.092, 9.219, 10.869], [7.765, 10.615, 12.77], [8.663, 4.085, 8.777], [5.593, 0.089, 9.633], [4.007, 10.045, 9.493], [8.95, 2.823, 15.482], [6.08, 7.712, 10.802], [1.899, 1.778, 9.141], [0.256, 2.356, 13.511], [9.102, 10.183, 6.356], [2.8, 1.732, 5.02], [9.939, 0.973, 8.585], [9.902, 9.018, 23.148], [4.56, 8.988, 19.515], [6.532, 3.301, 17.98], [6.402, 3.77, 23.151], [1.094, 6.143, 19.927], [1.155, 5.064, 23.523], [2.902, 2.295, 21.761], [2.808, 1.113, 17.948], [9.9, 10.27, 21.565], [2.902, 3.769, 23.149], [6.484, 10.051, 16.044], [9.878, 9.986, 19.412], [8.136, 0.911, 19.938], [8.15, 7.403, 18.022], [8.152, 2.625, 23.575], [2.902, 7.546, 21.763], [6.403, 7.545, 21.763], [8.151, 10.314, 23.523], [8.152, 6.433, 22.05], [8.16, 3.645, 19.822], [9.903, 7.548, 21.759], [1.151, 2.623, 23.573], [0.933, 2.254, 18.042], [6.63, 0.816, 17.878], [7.999, 7.467, 15.965], [9.874, 4.846, 19.469], [2.902, 9.019, 23.15], [4.652, 2.623, 23.574], [1.166, 11.475, 19.924], [9.754, 8.746, 17.702], [9.902, 2.296, 21.762], [4.594, 10.654, 16.512], [8.407, 10.435, 15.556], [4.653, 7.873, 23.575], [4.9, 2.086, 18.078], [6.401, 10.269, 21.566], [9.901, 5.02, 21.568], [8.508, 8.081, 13.292], [8.217, 2.232, 18.378], [8.991, 1.208, 14.096], [6.404, 9.018, 23.15], [9.881, 0.944, 18.001], [1.173, 8.986, 19.598], [4.648, 5.064, 23.524], [8.149, 5.065, 23.525], [1.319, 3.7, 19.341], [6.402, 2.296, 21.763], [4.412, 3.66, 19.213], [8.155, 7.873, 23.575], [4.652, 1.183, 22.05], [8.11, 8.866, 19.616], [1.404, 3.223, 16.389], [2.902, 5.019, 21.565], [2.889, 4.974, 19.496], [6.401, 4.803, 19.426], [1.151, 1.183, 22.048], [9.764, 3.47, 17.932], [4.652, 6.433, 22.051], [4.651, 10.313, 23.523], [8.151, 1.184, 22.05], [6.402, 5.018, 21.567], [4.728, 0.976, 19.841], [6.402, 9.98, 19.478], [1.15, 10.314, 23.521], [0.687, 7.05, 15.773], [8.176, 6.156, 19.868], [2.902, 10.268, 21.566], [9.902, 3.769, 23.151], [2.813, 10.127, 19.523], [1.151, 6.434, 22.051], [1.151, 7.873, 23.575], [6.476, 6.118, 17.938], [5.747, 1.163, 12.755], [6.891, 6.69, 14.1], [6.486, 8.81, 17.675], [9.77, 6.022, 17.824], [10.074, 10.085, 13.37], [10.634, 4.976, 15.729], [2.499, 2.665, 14.577], [4.667, 7.403, 17.98], [4.678, 6.133, 19.925], [2.215, 4.994, 14.375], [5.455, 7.983, 12.306], [8.999, 5.476, 10.333], [6.601, 4.106, 15.116], [4.839, 5.754, 13.905], [2.737, 9.12, 17.439], [2.019, 11.035, 15.481], [6.357, 1.484, 15.139], [1.119, 7.445, 17.932], [9.773, 8.584, 15.23], [2.911, 6.074, 17.859]]}, "run_times": ["melt and quench of 2 cells with the learned potential PET-MAD, 64 runs (164 atoms): 2,354 to 4,982 s each on 4 vCPUs (AMD EPYC, Intel Xeon).", "r²SCAN relaxation in VASP, 128 runs (164 atoms): 1,077 to 14,718 s each on 16 vCPUs (AMD EPYC, Intel Xeon).", "HSE06 single point in VASP, 4 runs (164 atoms): 1,086 to 1,858 s each on 16 vCPUs (AMD EPYC)."]}